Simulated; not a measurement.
{"material": "amorphous Ti₀.₈Be₀.₂O₁.₁N₀.₄₇ on GaN", "family": "amorphous insulators on GaN and silicon carbide", "design": {"channel": "GaN", "host": "Ti", "guest": "Be", "share": 0.2, "nitrogen": 0.3}, "what": "one cell of amorphous Ti₀.₈Be₀.₂O₁.₁N₀.₄₇", "formula": "Be9Ti35N20O49", "method": "Quenched from the melt with the learned potential PET-MAD, which also gave the vibrations, and relaxed with its cell in r²SCAN (our DFT code). The gap with vibrations is from one snapshot, so its difference from the gap at rest is noisy. A gap is at Γ. It passes over one filled level for every 20 anions, and up to as many empty ones that are spread over fewer than ten atoms. The optical permittivity is from r²SCAN in VASP.", "check_against_measurements": {"summary": "Barriers for holes were compared with 18 photoemission values from three groups, mostly of simple oxides on GaN. A change of insulator within one group's values was 0.63 eV off, against 1.03 eV for predicting no change, but among the metal oxides alone it was hardly better than predicting no change. Barriers for electrons failed the same check (1.6 eV off, no better than no change), and oxynitrides, the interface's own dipole and the other properties are unchecked.", "properties": {"barrier for holes": {"bar": "missed, with an error in a change of 0.63 eV, where 0.5 was allowed and predicting no change gives 1.03", "least_change_taken_as_resolved": "0.65 eV"}}, "failed": {"barrier for electrons": "an error in a change of 1.63 eV, against a bar of 0.50 and 1.60 for predicting no change"}}, "known_limit": "Against 12 measured cases on GaN and SiC, ten of this method's conduction edges were within about 0.8 eV, as often high as low. MgO's was about 3 eV too low, and that of an oxide of Al and Ti 1.5 eV too high. So a change in the barrier for electrons between insulators was no better than predicting none.", "caveats": ["By our own rule, a cell is partly crystallised if its cations' strongest Bragg peak is over half a perfect crystal's. Glassy ones have 0.15 to 0.4 of it, and some lie between.", "The hybrid's gaps of these glasses can miss those of real films by about 2 eV either way. Silica's is 9.9 eV against a measured 8.9 (Afanas'ev and Stesmans, 2000), and MgO's barriers on GaN are 2.3 eV for holes and 0.1 for electrons, against a measured 1.2 and 2.8 (Supardan and colleagues, 2019)."], "quench_ps": 15.0, "partly_crystallised": false, "gap_ev": {"r2scan": 2.426, "hse06": 3.36, "dielectric_dependent_pbe0": 3.368, "dielectric_dependent_pbe0_with_vibrations": 3.391}, "cations": {"Be": {"anions_around": 3.778, "median_bond_angstrom": 1.638}, "Ti": {"anions_around": 5.686, "median_bond_angstrom": 1.971}}, "largest_force_left_ev_angstrom": 0.02, "structure_from_learned_potential": {"lattice_angstrom": [[10.735, 0.0, 0.0], [0.0, 10.735, 0.0], [0.0, 0.0, 10.735]], "sites_fractional": [["O", 0.0447, 0.9484, 0.0106], ["O", 0.3209, 0.228, 0.2146], ["O", 0.0885, 0.6082, 0.364], ["Ti", 0.8236, 0.3781, 0.8507], ["N", 0.1715, 0.3562, 0.7776], ["Ti", 0.1062, 0.3048, 0.9269], ["Ti", 0.8319, 0.4586, 0.1592], ["O", 0.9442, 0.4651, 0.7693], ["Ti", 0.4757, 0.1335, 0.268], ["Ti", 0.9873, 0.0365, 0.4706], ["O", 0.648, 0.4586, 0.8289], ["O", 0.2329, 0.2293, 0.9986], ["N", 0.8729, 0.0789, 0.3315], ["N", 0.007, 0.4059, 0.4976], ["O", 0.6585, 0.4864, 0.1814], ["Ti", 0.3616, 0.3903, 0.2826], ["Ti", 0.1763, 0.0331, 0.7244], ["Ti", 0.5183, 0.7978, 0.0708], ["O", 0.2861, 0.2702, 0.5755], ["Ti", 0.1979, 0.6257, 0.0677], ["O", 0.4238, 0.3177, 0.8662], ["Be", 0.2334, 0.1162, 0.288], ["Ti", 0.1358, 0.5327, 0.7942], ["Ti", 0.924, 0.5245, 0.5856], ["O", 0.0679, 0.1227, 0.8377], ["N", 0.4875, 0.2822, 0.3778], ["O", 0.9235, 0.2721, 0.9408], ["O", 0.1508, 0.9623, 0.5464], ["Ti", 0.387, 0.6521, 0.6091], ["O", 0.5319, 0.1658, 0.1058], ["N", 0.3008, 0.5387, 0.7056], ["O", 0.2093, 0.3898, 0.3604], ["Be", 0.6771, 0.5647, 0.7266], ["O", 0.5412, 0.7159, 0.2562], ["N", 0.513, 0.3327, 0.6365], ["O", 0.914, 0.7609, 0.9519], ["Ti", 0.8255, 0.8199, 0.523], ["N", 0.1381, 0.8718, 0.7634], ["Be", 0.857, 0.8061, 0.8178], ["N", 0.8387, 0.6267, 0.2153], ["O", 0.6617, 0.3049, 0.9789], ["Be", 0.0692, 0.4555, 0.3561], ["N", 0.5649, 0.646, 0.987], ["O", 0.3026, 0.7892, 0.0666], ["O", 0.2836, 0.5711, 0.2119], ["Ti", 0.7827, 0.9444, 0.2196], ["Ti", 0.287, 0.833, 0.8847], ["Be", 0.1079, 0.0324, 0.1077], ["Be", 0.9926, 0.8182, 0.0623], ["N", 0.3568, 0.0667, 0.3912], ["O", 0.0543, 0.1545, 0.5982], ["O", 0.8171, 0.5047, 0.994], ["Ti", 0.7631, 0.685, 0.9913], ["O", 0.358, 0.0341, 0.6337], ["Ti", 0.2591, 0.6576, 0.3647], ["Ti", 0.4398, 0.1868, 0.5258], ["O", 0.7513, 0.483, 0.6229], ["N", 0.8282, 0.0236, 0.5643], ["O", 0.5701, 0.1131, 0.8166], ["Ti", 0.3374, 0.3725, 0.7154], ["O", 0.1012, 0.1663, 0.3617], ["O", 0.4533, 0.9318, 0.195], ["O", 0.4676, 0.8366, 0.4896], ["O", 0.752, 0.2832, 0.4541], ["Ti", 0.5423, 0.8657, 0.3385], ["Be", 0.6904, 0.2046, 0.085], ["O", 0.1183, 0.4767, 0.9811], ["O", 0.3774, 0.5709, 0.4484], ["O", 0.0203, 0.1495, 0.1125], ["N", 0.6948, 0.8469, 0.0771], ["O", 0.7701, 0.0729, 0.0731], ["Ti", 0.7221, 0.0398, 0.7187], ["O", 0.2807, 0.8213, 0.3224], ["Be", 0.7333, 0.9638, 0.9855], ["O", 0.2979, 0.0109, 0.8554], ["Ti", 0.0815, 0.7971, 0.6182], ["O", 0.7905, 0.2785, 0.1818], ["N", 0.616, 0.8997, 0.7113], ["Ti", 0.5839, 0.4689, 0.0283], ["O", 0.0727, 0.7064, 0.1318], ["O", 0.7559, 0.2455, 0.7508], ["O", 0.5911, 0.1048, 0.5585], ["Ti", 0.9596, 0.7164, 0.3163], ["Ti", 0.5663, 0.7473, 0.8076], ["O", 0.6249, 0.0448, 0.3125], ["N", 0.8198, 0.9779, 0.8563], ["Ti", 0.3968, 0.2626, 0.0375], ["N", 0.4792, 0.8751, 0.9182], ["Ti", 0.5887, 0.2905, 0.7937], ["O", 0.207, 0.6683, 0.8927], ["O", 0.9824, 0.3983, 0.245], ["O", 0.2409, 0.7437, 0.5373], ["O", 0.9259, 0.8615, 0.1978], ["O", 0.9074, 0.8025, 0.6787], ["Ti", 0.6991, 0.6443, 0.324], ["Ti", 0.9419, 0.2202, 0.2422], ["Ti", 0.124, 0.2772, 0.5036], ["Ti", 0.9428, 0.0779, 0.9419], ["O", 0.0635, 0.6218, 0.6541], ["Be", 0.3037, 0.8915, 0.1889], ["N", 0.4312, 0.4138, 0.1068], ["N", 0.7356, 0.6958, 0.8177], ["Ti", 0.4703, 0.9832, 0.7715], ["O", 0.6209, 0.525, 0.4185], ["O", 0.5496, 0.6262, 0.6735], ["O", 0.2144, 0.0086, 0.1909], ["Ti", 0.3155, 0.9242, 0.4854], ["Ti", 0.6398, 0.394, 0.5157], ["O", 0.3805, 0.784, 0.7393], ["N", 0.8481, 0.6493, 0.4588], ["Ti", 0.7282, 0.1158, 0.4456], ["N", 0.9791, 0.8524, 0.448], ["N", 0.719, 0.8344, 0.3616]]}, "structure_after_r2scan": {"lattice_angstrom": [[10.828, 0.038, -0.074], [0.038, 10.663, -0.162], [-0.074, -0.162, 10.66]], "sites_fractional": [["O", 0.0435, 0.9469, 0.0082], ["O", 0.324, 0.2265, 0.2199], ["O", 0.087, 0.6096, 0.3603], ["Ti", 0.8269, 0.3795, 0.845], ["N", 0.1742, 0.3555, 0.7764], ["Ti", 0.1047, 0.3081, 0.9249], ["Ti", 0.8386, 0.4556, 0.153], ["O", 0.9479, 0.461, 0.7648], ["Ti", 0.4744, 0.1269, 0.265], ["Ti", 0.9848, 0.0375, 0.476], ["O", 0.6547, 0.4569, 0.8298], ["O", 0.2287, 0.2367, 0.0047], ["N", 0.8736, 0.0823, 0.3377], ["N", 0.0042, 0.4036, 0.4907], ["O", 0.6641, 0.4922, 0.1775], ["Ti", 0.3651, 0.3923, 0.2946], ["Ti", 0.1771, 0.0362, 0.7243], ["Ti", 0.5195, 0.7962, 0.0706], ["O", 0.29, 0.2691, 0.5756], ["Ti", 0.1948, 0.6299, 0.0624], ["O", 0.4286, 0.3262, 0.8759], ["Be", 0.2341, 0.1177, 0.2895], ["Ti", 0.1349, 0.5328, 0.7887], ["Ti", 0.9186, 0.5229, 0.5812], ["O", 0.068, 0.1228, 0.8399], ["N", 0.49, 0.282, 0.3844], ["O", 0.9249, 0.2754, 0.9421], ["O", 0.1508, 0.962, 0.5451], ["Ti", 0.3862, 0.6476, 0.6063], ["O", 0.5299, 0.1655, 0.1067], ["N", 0.3, 0.5365, 0.6999], ["O", 0.2096, 0.3927, 0.3641], ["Be", 0.676, 0.5608, 0.7247], ["O", 0.5413, 0.7162, 0.2517], ["N", 0.5129, 0.3322, 0.6423], ["O", 0.9108, 0.7597, 0.9516], ["Ti", 0.8275, 0.8163, 0.5223], ["N", 0.14, 0.8747, 0.7606], ["Be", 0.8563, 0.8057, 0.8177], ["N", 0.8414, 0.626, 0.2126], ["O", 0.662, 0.3083, 0.9863], ["Be", 0.0716, 0.4565, 0.3528], ["N", 0.5652, 0.6447, 0.9845], ["O", 0.3041, 0.7912, 0.0645], ["O", 0.2758, 0.5717, 0.2046], ["Ti", 0.7763, 0.9449, 0.2194], ["Ti", 0.2876, 0.8357, 0.8841], ["Be", 0.1051, 0.0308, 0.1094], ["Be", 0.9894, 0.8207, 0.0618], ["N", 0.3587, 0.0641, 0.3937], ["O", 0.0562, 0.1588, 0.5987], ["O", 0.828, 0.506, 0.9895], ["Ti", 0.7631, 0.6806, 0.9862], ["O", 0.3602, 0.0332, 0.635], ["Ti", 0.2565, 0.6564, 0.36], ["Ti", 0.4408, 0.1824, 0.5284], ["O", 0.7505, 0.4807, 0.6212], ["N", 0.8287, 0.0241, 0.5691], ["O", 0.5697, 0.1141, 0.8201], ["Ti", 0.3392, 0.3716, 0.719], ["O", 0.1037, 0.1675, 0.3609], ["O", 0.4525, 0.9344, 0.1988], ["O", 0.4653, 0.8316, 0.4901], ["O", 0.7482, 0.2847, 0.4578], ["Ti", 0.5416, 0.8646, 0.3428], ["Be", 0.6919, 0.2073, 0.0895], ["O", 0.1161, 0.4829, 0.9769], ["O", 0.3783, 0.5653, 0.4388], ["O", 0.0161, 0.1467, 0.1158], ["N", 0.6947, 0.8469, 0.0761], ["O", 0.767, 0.074, 0.0763], ["Ti", 0.7205, 0.0411, 0.7207], ["O", 0.2796, 0.821, 0.3205], ["Be", 0.733, 0.9641, 0.9858], ["O", 0.2995, 0.0144, 0.8563], ["Ti", 0.0815, 0.7939, 0.6145], ["O", 0.7925, 0.2817, 0.1873], ["N", 0.6138, 0.8983, 0.7121], ["Ti", 0.5781, 0.4674, 0.0322], ["O", 0.0723, 0.7135, 0.1333], ["O", 0.7549, 0.2392, 0.7536], ["O", 0.5932, 0.102, 0.561], ["Ti", 0.9622, 0.7193, 0.3064], ["Ti", 0.566, 0.7483, 0.8042], ["O", 0.6273, 0.0451, 0.3127], ["N", 0.8187, 0.9772, 0.8576], ["Ti", 0.3932, 0.2642, 0.043], ["N", 0.479, 0.8761, 0.9195], ["Ti", 0.5894, 0.2913, 0.7975], ["O", 0.2057, 0.6715, 0.8876], ["O", 0.9874, 0.3993, 0.2375], ["O", 0.2411, 0.7403, 0.5357], ["O", 0.9225, 0.8655, 0.1975], ["O", 0.9086, 0.7992, 0.679], ["Ti", 0.7, 0.6411, 0.3198], ["Ti", 0.944, 0.2211, 0.2489], ["Ti", 0.1263, 0.2799, 0.5041], ["Ti", 0.9429, 0.0786, 0.9424], ["O", 0.063, 0.6185, 0.6492], ["Be", 0.3034, 0.8915, 0.1891], ["N", 0.4332, 0.4138, 0.1202], ["N", 0.7352, 0.6942, 0.8139], ["Ti", 0.4698, 0.9835, 0.7752], ["O", 0.6203, 0.5256, 0.4145], ["O", 0.5479, 0.6196, 0.6725], ["O", 0.2144, 0.0092, 0.1898], ["Ti", 0.3141, 0.9231, 0.4869], ["Ti", 0.6296, 0.393, 0.5103], ["O", 0.3811, 0.7814, 0.7387], ["N", 0.8462, 0.646, 0.4573], ["Ti", 0.7293, 0.1169, 0.4499], ["N", 0.9792, 0.8508, 0.45], ["N", 0.7176, 0.8333, 0.3623]]}, "run_times": ["r²SCAN and HSE06 on the channel's crystal in our DFT code (4 atoms): 11 s on 16 vCPUs (Intel Xeon).", "melt, quench and vibrations of the glass with PET-MAD, 6 runs (113 atoms): 1,085 to 2,674 s each on 4 vCPUs (AMD EPYC, Intel Xeon).", "r²SCAN relaxation of the glass in our DFT code, 6 runs (113 atoms): 223 to 890 s each on 16 vCPUs (AMD EPYC, Intel Xeon).", "levels of the glass in our DFT code, once with HSE06 and twice with dielectric-dependent PBE0, 6 runs (113 atoms): 370 to 786 s each on 16 vCPUs (AMD EPYC, Intel Xeon).", "melt and quench of the insulator on the channel with PET-MAD, 10 runs (294 atoms): 917 to 1,589 s each on 16 vCPUs (AMD EPYC, Intel Xeon).", "r²SCAN relaxation of the stack in our DFT code, 10 runs (384 atoms): 327 to 1,769 s each on 16 vCPUs (Intel Xeon)."]}